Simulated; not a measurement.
{"formula": "Sc3NiRh2Sn3", "space_group": "P-62m", "property": "orbital make-up of the electronic states", "method": {"name": "r²SCAN, with Löwdin's projections of the states", "program": "our DFT code", "known_error": "In our tests on 61 crystals, our DFT code and VASP agreed within 0.05 eV on a centre and 1 point on a share nine times in ten, but another choice of orbitals often changes a share by 10 to 60% of itself, and typically moves a centre by 0.1 eV, or by 0.3 for an early metal's d and 0.7 for a metal's p."}, "notes": ["Our DFT code projects the states on free atoms' orbitals, made orthogonal by Löwdin's method, and our own script averages over energy, so counts and shares are approximate.", "A shell's centre is the mean energy of the middle 80% of its filled states, over all its element's atoms, and its marks are the means around their 10% and 90% points. Its count includes its share of the bonds, so a formally empty shell has one too.", "Energies are from the Fermi level, and states are counted down to −12 eV, or −17 for Sc 3d, Sn 5s and Sn 5p. A shell may have gaps between its marks, so its centre is a mean and needn't be a level. Weight in a distant band can pull a mark far out, and the centre too.", "Densities of states are of both spins, and are converged to about 5%, except beside narrow peaks and in dips. Those at the Fermi level are averaged over about 0.1 eV, so beside a steep edge they take in its tail.", "The rest of the states lies in shells that aren't named, such as most elements' outer s, or in no orbital, as between the atoms. Most metals' empty p shells aren't projected on, so their neighbours' counts and shares take in part of that weight.", "The d shell of Sc is wide enough to take in part of the neighbours' states, so its weight in the filled states and at the Fermi level can be too high.", "These states are calculated without spin–orbit coupling, which would split Sn 5p."], "values": {"filled_shells": {"Sc 3d": {"electrons_per_atom": 1.8, "centre_eV": -2.15, "lower_mark_eV": -5.4, "upper_mark_eV": -0.4}, "Ni 3d": {"electrons_per_atom": 8.9, "centre_eV": -2.16, "lower_mark_eV": -3.4, "upper_mark_eV": -1.2}, "Rh 4d": {"electrons_per_atom": 8.5, "centre_eV": -2.46, "lower_mark_eV": -3.7, "upper_mark_eV": -1.2}, "Sn 5s": {"electrons_per_atom": 1.4, "centre_eV": -8.0, "lower_mark_eV": -9.9, "upper_mark_eV": -3.7}, "Sn 5p": {"electrons_per_atom": 3.0, "centre_eV": -3.2, "lower_mark_eV": -6.1, "upper_mark_eV": -0.7}}, "states_at_the_fermi_level_per_eV_per_atom": 0.27, "mean_states_per_eV_per_atom_in_ranges_from_the_fermi_level": {"−1.5 to 0 eV": 0.65, "−0.3 to 0 eV": 0.32, "0 to 0.3 eV": 0.32, "0 to 1.5 eV": 0.45}, "shares_at_the_fermi_level_percent": {"Sc 3d": 38, "Rh 4d": 23, "Sn 5p": 21, "Ni 3d": 6, "Sn 5s": 2, "the rest": 10}, "states_at_the_fermi_level_per_eV_per_atom_of_its_element": {"Sc 3d": 0.31, "Ni 3d": 0.15, "Rh 4d": 0.29, "Sn 5s": 0.013, "Sn 5p": 0.17}}, "structure": {"cell": {"a": 7.464, "c": 3.384}, "sites": [["Sc", "3f", 0.3958, 0, 0], ["Ni", "1a", 0, 0, 0], ["Rh", "2d", "1/3", "2/3", 0.5], ["Sn", "3g", 0.7331, 0, 0.5]], "relaxed_in": "r²SCAN", "starting_structure": "a calculated one from the Open Quantum Materials Database"}, "ground_state": {"method": "r²SCAN", "program": "our DFT code", "energy_above_hull_meV_per_atom": 0, "magnetic_order": "none"}, "notes_on_the_results": {"notes": ["Within 1.5 eV of the Fermi level the density of states, per eV and atom and averaged over about 0.1 eV, is highest (1.11) at −1.45 eV. Within 1.5 eV of the Fermi level it is lowest (0.25) at +0.40 eV."]}, "run_times": {"this_property": ["Our DFT code, r²SCAN single point with density of states (9 atoms, 396 k-points, 1,900-point k-mesh for the density of states): 20 s on 16 vCPUs (AMD EPYC)."]}}